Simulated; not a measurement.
{"property": "binding energies and charge levels of a defect pair", "host": "monoclinic ZrO₂", "formula": "ZrO2", "space_group": "P2_1/c", "defect": "Ge on a site of Zr next to Ge on a site of Zr", "symbol": "Ge_Zr–Ge_Zr", "method": "The defects' values and the gaps are calculated by DFT, and not measured. The main ones are the hybrid HSE06's, with PBE0's and r²SCAN's beside them where those were obtained. The program is the DFT code, a plane-wave PAW code, at 420 eV, with one mean-value k-point in each supercell. In every functional the cell is held at r²SCAN's lattice, and the host's sites and the distances between them are r²SCAN's. At each charge r²SCAN relaxed many starts in the small cell (sites, bonds made or broken, spins and random moves), and the best of those in the main cell. HSE06 then relaxed the best few at the charges that might be stable, with further starts where a carrier might settle on one atom. PBE0, whose gap is wider, relaxed HSE06's lowest states again. Charged cells have Kumagai and Oba's correction (Phys. Rev. B 89, 195205), by our own code, with the static permittivity. Band edges are the perfect crystal's in the same functional, a hybrid's from a coarse mesh plus r²SCAN's change to a fine one, and they aren't shifted to the measured gap. As a check of the size, r²SCAN's lowest structures were relaxed again in the large cell. There is no spin–orbit coupling, dispersion term or vibrational energy. Each run's spin is collinear and fixed. Open shells with no net spin were tried only on dangling bonds in a covalent crystal, or where some moments had turned over by themselves. Holes on separate anions were mostly tried only with parallel spins, so their net spin is undecided.", "known_error": "Against 60 measured levels of pairs, most of them in Si and none a deep one in an oxide, this method's HSE06 missed by 0.09 eV on average and by at most 0.42, so close levels or spins may be in the wrong order, and 14 of the 60 came out metastable or at or beyond a band's edge. Against 18 measured binding energies HSE06 missed by 0.21 eV on average and by at most 0.74, nearly always binding too strongly. Other functionals' values weren't checked against measurements. Levels in wide-gap oxides and nitrides are probably less sure, since they move with the share of exact exchange. The large cell moved about 95% of r²SCAN's levels and bindings by 0.09 eV or less, though it tends to move a layered host's further. Searching 61 defects again, with three times the random moves, found a lower state in HSE06 for 5 of them, by 0.2 to 0.5 eV, and at 7 of 183 stable charges.", "definitions": "The two parts are nearest neighbours of their kinds of site, and an interstitial lies beside its partner or on an atom beside it. A binding energy is the separate parts' energy less the pair's, so it's positive where they attract. At a fixed charge the parts share it in the cheapest way that their counted states allow, which may leave a hole (h⁺) or an electron (e⁻) to the crystal. At a given Fermi level each has its own stable charge, and electrons come and go at that level. A neutral defect is the lowest of its neutral state and its charged ones with their carriers given to the crystal, at the band's edge or self-trapped. Each charge has the lowest sites, shape and spin that were found for it, so a level may join states on unlike sites. Levels are thermodynamic. Stable charges, structures and unlabelled values are HSE06's. A level at or just beyond an edge is of a localised state, and may lie inside the real gap, above all where HSE06's is too narrow. Another functional's values are for the same charges, from its own valence band, and may lie outside its own gap. They're left out where no such state was obtained in it, or its lowest isn't counted. A state isn't counted if a carrier has over 30% of its weight spread on the far half of the atoms, so shallow, hydrogen-like levels are missing, and such a donor or acceptor shows as charged across the gap. Nor is one in which the host breaks down at an extreme charge, by joining its anions with more holes than the parts bring or by further atoms leaving their sites, though most that have a milder charge's shape do count, as do most pairs with v_O at +2. Such states weren't searched in full. A state's energy is its cell's less the perfect cell's, with its electrons exchanged at the valence band's top and no reservoir for its atoms. Its nearest atoms are in Å from its middle. An atom's moment is the spin in its share of the cell, which can be a neighbour's dangling bond's. A small v is a vacancy.", "band_gap_eV": {"HSE06": 5.21, "PBE0": 5.97, "r2SCAN": 4.16}, "binding_energies": {"at_fixed_charge": [{"reaction": "Ge_Zr(0) + Ge_Zr(+1) → Ge_Zr–Ge_Zr(+1)", "binding_eV": {"HSE06": 0.56, "PBE0": 0.56, "r2SCAN": 0.5, "r2SCAN_in_the_large_cell": 0.5}}, {"reaction": "Ge_Zr(0) + Ge_Zr(0) → Ge_Zr–Ge_Zr(0)", "binding_eV": {"HSE06": 0.41, "PBE0": 0.41, "r2SCAN": 0.36, "r2SCAN_in_the_large_cell": 0.3}}, {"reaction": "Ge_Zr(-2) + Ge_Zr(0) → Ge_Zr–Ge_Zr(-2)", "binding_eV": {"HSE06": 0.42, "PBE0": 0.43, "r2SCAN": 0.44, "r2SCAN_in_the_large_cell": 0.39}}, {"reaction": "Ge_Zr(-2) + Ge_Zr(-2) → Ge_Zr–Ge_Zr(-4)", "binding_eV": {"HSE06": -0.39, "PBE0": -0.38, "r2SCAN": -0.38, "r2SCAN_in_the_large_cell": -0.45}}], "by_fermi_level_in_HSE06": [{"fermi_level": "the host's own trapped hole's", "reaction": "Ge_Zr(+1) + Ge_Zr(+1) + e⁻ → Ge_Zr–Ge_Zr(+1)", "binding_eV": {"HSE06": 0.15}}, {"fermi_level": "mid-gap", "reaction": "Ge_Zr(0) + Ge_Zr(0) → Ge_Zr–Ge_Zr(0)", "binding_eV": {"HSE06": 0.41}}, {"fermi_level": "the conduction band's bottom", "reaction": "Ge_Zr(-2) + Ge_Zr(-2) → Ge_Zr–Ge_Zr(-4)", "binding_eV": {"HSE06": -0.39}}], "between_neutral_defects_in_HSE06": {"binding_eV": {"HSE06": 0.41}, "with_their_carriers_in_the_crystal": []}, "further_apart_in_r2SCAN": {"charge": 0, "about": "Some pairings beyond nearest neighbours, on the nearest pair's kinds of site, each relaxed once at its spin, with no search. A negative energy means that it's bound more strongly.", "pairings": [{"sites_apart_Å": 4.56, "energy_above_the_nearest_pair_eV": {"r2SCAN": 0.27}}]}}, "stable_charges_in_HSE06": [1, 0, -2, -4], "charge_transition_levels": [{"transition": "(+1/0)", "above_valence_band_eV": {"HSE06": 0.73, "PBE0": 1.11, "r2SCAN": 0.18, "r2SCAN_in_the_large_cell": 0.24}, "below_conduction_band_in_HSE06_eV": 4.47}, {"transition": "(0/-2)", "above_valence_band_eV": {"HSE06": 3.7, "PBE0": 4.09, "r2SCAN": 3.0, "r2SCAN_in_the_large_cell": 3.0}, "below_conduction_band_in_HSE06_eV": 1.51}, {"transition": "(-2/-4)", "above_valence_band_eV": {"HSE06": 4.11, "PBE0": 4.5, "r2SCAN": 3.45, "r2SCAN_in_the_large_cell": 3.47}, "below_conduction_band_in_HSE06_eV": 1.09}], "levels_of_metastable_charges_between": [{"transition": "(0/-1)", "above_valence_band_eV": {"HSE06": 4.07, "r2SCAN": 3.3}, "below_conduction_band_in_HSE06_eV": 1.14}, {"transition": "(-1/-2)", "above_valence_band_eV": {"HSE06": 3.33, "r2SCAN": 2.69}, "below_conduction_band_in_HSE06_eV": 1.88}, {"transition": "(-2/-3)", "above_valence_band_eV": {"HSE06": 4.45, "r2SCAN": 3.73}, "below_conduction_band_in_HSE06_eV": 0.76}, {"transition": "(-3/-4)", "above_valence_band_eV": {"HSE06": 3.78, "r2SCAN": 3.17}, "below_conduction_band_in_HSE06_eV": 1.43}], "parts_alone": {"Ge_Zr": {"stable_charges_in_HSE06": [1, 0, -2], "charge_transition_levels": [{"transition": "(+1/0)", "above_valence_band_eV": {"HSE06": 0.58, "PBE0": 0.96, "r2SCAN": 0.04, "r2SCAN_in_the_large_cell": 0.03}, "below_conduction_band_in_HSE06_eV": 4.63}, {"transition": "(0/-2)", "above_valence_band_eV": {"HSE06": 3.71, "PBE0": 4.09, "r2SCAN": 3.04, "r2SCAN_in_the_large_cell": 3.05}, "below_conduction_band_in_HSE06_eV": 1.5}], "levels_of_metastable_charges_between": [{"transition": "(0/-1)", "above_valence_band_eV": {"HSE06": 3.96, "PBE0": 4.35, "r2SCAN": 3.24, "r2SCAN_in_the_large_cell": 3.25}, "below_conduction_band_in_HSE06_eV": 1.25}, {"transition": "(-1/-2)", "above_valence_band_eV": {"HSE06": 3.46, "PBE0": 3.84, "r2SCAN": 2.84, "r2SCAN_in_the_large_cell": 2.84}, "below_conduction_band_in_HSE06_eV": 1.75}]}}, "states": [{"method": "HSE06", "charge": 1, "stable_for_fermi_levels_eV": [0.0, 0.73], "net_spin_μB": 1, "structure": "One Ge lies 0.30 Å from a 7-fold site of Zr, with 5 O at 1.82 to 1.96 Å. One Ge lies 0.30 Å from a 7-fold site of Zr, with 5 O at 1.82 to 1.96 Å. Those two atoms are 4.15 Å apart. Its largest moments, in μB, are 0.49 on O and 0.48 on O.", "energy_eV": {"HSE06": -206.688}, "of_which_Kumagai_Oba_correction_eV": -0.112, "nearest_atoms": ["Ge -1.12 -0.27 -1.73", "Ge 1.12 0.27 1.73", "O -1.93 -1.61 -0.79", "O 1.93 1.61 0.79", "O 0.35 -0.88 0.51", "O -0.35 0.88 -0.51", "O 2.60 -0.85 1.88", "O -2.60 0.85 -1.88", "O -1.69 -0.86 -3.40", "O 1.69 0.86 3.40", "O -0.46 1.26 2.32", "O 0.46 -1.26 -2.32", "O -0.25 -1.41 2.87", "O 0.25 1.41 -2.88"], "next_state_found": {"method": "HSE06", "higher_by_eV": {"HSE06": 0.05}, "net_spin_μB": 1, "structure": "One Ge lies on a 7-fold site of Zr, with 6 O at 1.85 to 2.31 Å. One Ge lies on a 7-fold site of Zr, with 5 O at 1.80 to 1.95 Å. Those two atoms are 4.20 Å apart. Its largest moments, in μB, are 0.71 on O and 0.21 on O."}}, {"method": "HSE06", "charge": 0, "stable_for_fermi_levels_eV": [0.73, 3.7], "net_spin_μB": 0, "structure": "One Ge lies on a 7-fold site of Zr, with 5 O at 1.84 to 1.96 Å. One Ge lies on a 7-fold site of Zr, with 5 O at 1.82 to 1.94 Å. Those two atoms are 4.14 Å apart.", "energy_eV": {"HSE06": -205.955}, "of_which_Kumagai_Oba_correction_eV": 0, "nearest_atoms": ["Ge 0.24 -1.55 -1.35", "Ge -0.24 1.55 1.35", "O -1.10 2.91 2.19", "O -0.66 -2.89 -0.46", "O -1.69 0.43 1.11", "O 1.11 -0.49 -0.09", "O -1.24 -0.42 -1.54", "O 0.64 0.37 2.53", "O -0.38 -2.17 -3.05", "O 1.33 2.42 0.63", "O -0.83 2.17 -0.38", "O 1.78 -2.55 -2.01", "O 1.54 0.09 -2.53", "O 1.26 2.81 3.32", "O 1.72 -2.85 0.72"], "next_state_found": {"method": "HSE06", "higher_by_eV": {"HSE06": 0.12}, "net_spin_μB": 0, "structure": "One Ge lies on a 7-fold site of Zr, with 5 O at 1.86 to 1.93 Å. One Ge lies on a 7-fold site of Zr, with 5 O at 1.84 to 2.01 Å. Those two atoms are 3.42 Å apart."}}, {"method": "HSE06", "charge": -1, "stable_for_fermi_levels_eV": null, "net_spin_μB": 1, "structure": "One Ge lies on a 7-fold site of Zr, with 6 O at 1.85 to 2.35 Å. One Ge lies 0.39 Å from a 7-fold site of Zr, with 3 O at 1.83 to 1.87 Å. Those two atoms are 4.15 Å apart. Its largest moments, in μB, are 0.48 on Ge and 0.10 on O.", "energy_eV": {"HSE06": -201.884}, "of_which_Kumagai_Oba_correction_eV": 0.238}, {"method": "HSE06", "charge": -2, "stable_for_fermi_levels_eV": [3.7, 4.11], "net_spin_μB": 0, "structure": "One Ge lies on a 7-fold site of Zr, with 6 O at 1.85 to 2.36 Å. One Ge lies on a 7-fold site of Zr, with 3 O at 1.94 to 2.01 Å. Those two atoms are 4.12 Å apart.", "energy_eV": {"HSE06": -198.555}, "of_which_Kumagai_Oba_correction_eV": 0.612, "nearest_atoms": ["Ge 0.28 -1.54 -1.34", "Ge -0.28 1.54 1.34", "O -0.62 -2.91 -0.47", "O 1.18 -0.53 -0.08", "O -1.22 -0.43 -1.50", "O -0.34 -2.16 -3.04", "O -1.89 0.48 1.13", "O -1.21 3.04 2.18", "O 1.82 -2.56 -2.02", "O -0.82 2.25 -0.47", "O 1.53 0.08 -2.51", "O 1.73 2.78 0.27", "O 0.78 -0.15 3.02", "O 1.26 2.71 3.24", "O 1.75 -2.87 0.73"], "next_state_found": {"method": "HSE06", "higher_by_eV": {"HSE06": 0.11}, "net_spin_μB": 0, "structure": "One Ge lies 0.40 Å from a 7-fold site of Zr, with 3 O at 1.95 to 2.15 Å. One Ge lies on a 7-fold site of Zr, with 6 O at 1.85 to 2.09 Å. Those two atoms are 3.68 Å apart."}}, {"method": "HSE06", "charge": -3, "stable_for_fermi_levels_eV": null, "net_spin_μB": 1, "structure": "One Ge lies 0.41 Å from a 7-fold site of Zr, with 3 O at 1.82 to 1.86 Å. One Ge lies 0.33 Å from a 7-fold site of Zr, with 3 O at 1.93 to 2.00 Å. Those two atoms are 3.60 Å apart. Its largest moments, in μB, are 0.47 on Ge.", "energy_eV": {"HSE06": -194.107}, "of_which_Kumagai_Oba_correction_eV": 1.099}, {"method": "HSE06", "charge": -4, "stable_for_fermi_levels_eV": [4.11, 5.21], "net_spin_μB": 0, "structure": "One Ge lies 0.34 Å from a 7-fold site of Zr, with 3 O at 1.91 to 2.01 Å. One Ge lies 0.30 Å from a 7-fold site of Zr, with 3 O at 1.94 to 2.02 Å. Those two atoms are 3.55 Å apart.", "energy_eV": {"HSE06": -190.326}, "of_which_Kumagai_Oba_correction_eV": 1.756, "nearest_atoms": ["Ge -1.16 -1.31 0.31", "Ge 1.16 1.31 -0.31", "O 0.44 -0.29 0.52", "O -0.26 -2.85 -0.52", "O -0.49 2.36 -0.50", "O -0.66 -1.99 2.13", "O 0.63 0.65 -2.14", "O 3.19 0.10 -1.36", "O -3.24 -2.52 1.37", "O 2.24 3.02 1.40", "O 2.71 3.09 -1.51", "O -2.30 0.38 -1.40", "O -2.74 0.47 1.52", "O -2.74 -2.45 -1.61", "O 2.76 0.17 1.64"], "next_state_found": {"method": "HSE06", "higher_by_eV": {"HSE06": 0.13}, "net_spin_μB": 0, "structure": "One Ge lies on a 7-fold site of Zr, with 3 O at 1.97 to 1.98 Å. One Ge lies on a 7-fold site of Zr, with 3 O at 1.97 to 1.98 Å. Those two atoms are 2.93 Å apart."}}], "search": {"charges_tried": [-6, -5, -4, -3, -2, -1, 0, 1], "r2SCAN_relaxations_in_the_small_cell": 477, "r2SCAN_relaxations_in_the_main_cell": 55, "HSE06_relaxations": 23}, "host_crystal": {"lattice": "relaxed in r²SCAN", "primitive_cell_Å": ["5.1540 0.0000 -0.0098", "0.0000 5.2256 0.0000", "-0.8618 0.0000 5.2606"], "atoms_Å": ["Zr 0.9036 0.2201 1.5249", "Zr 3.3885 5.0055 3.7259", "Zr 3.8195 2.8328 1.0956", "Zr 0.4727 2.3927 4.1552", "O -0.1904 3.8812 2.7459", "O 4.4826 1.3444 2.5049", "O 4.0516 1.2684 5.1352", "O 0.2405 3.9572 0.1156", "O 1.6574 0.8734 3.4432", "O 2.6348 4.3522 1.8076", "O 2.2039 3.4861 4.4379", "O 2.0883 1.7394 0.8129"], "static_permittivity_in_r2SCAN_xx_yy_zz": [22.5, 21.0, 16.8], "supercells": {"small": {"atoms": 72, "nearest_image_Å": 9.6}, "main": {"atoms": 144, "nearest_image_Å": 12.5, "matrix": [[-1, -2, -1], [1, -2, 1], [-2, 1, 1]], "k_point": [0.23, -0.23, 0.208]}, "large": {"atoms": 288, "nearest_image_Å": 16}}}, "notes_on_the_results": {"notes_with_values_in_HSE06_unless_they_name_another_method": ["In HSE06 the host traps a hole by itself, 0.17 eV from the band's edge, so a further one that a defect holds no more than 0.05 eV deeper isn't counted."]}, "run_times": ["search of many r²SCAN relaxations, four at a time, in the small cell, 9 runs (72 atoms): 839 to 1,644 s each on 16 vCPUs (AMD EPYC).", "r²SCAN relaxation, in the main cell, 57 runs: 39 to 429 s each on 8 vCPUs (AMD EPYC, Intel Xeon).", "HSE06 band edges, in the primitive cell (12 atoms): 15 s on 32 vCPUs (AMD EPYC).", "r²SCAN band edges, in the primitive cell, 2 runs (12 atoms): 4 to 33 s each on 32 vCPUs (AMD EPYC).", "HSE06 relaxation, in the main cell, 24 runs: 6 to 20 s each on one H100.", "r²SCAN relaxation, in the large cell, 5 runs: 4 to 9 s each on one H100.", "PBE0 relaxation, in the main cell, 5 runs: 5 to 8 s each on one H100.", "PBE0 band edges, in the primitive cell (12 atoms): 13 s on 32 vCPUs (AMD EPYC)."]}